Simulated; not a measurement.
{"title": "Dissociative adsorption, on bare Ge(100), with buckled dimers (p(2×2)): SiMe₃(NMe₂) dissociates at its bond to NMe₂", "sort": "dissociative adsorption", "process": "Steps of this sort occur in an inhibitor's adsorption for area-selective deposition. These molecules and this surface are one of many combinations that were calculated for comparison, and need not be a working process.", "equation": "SiMe₃(NMe₂) → SiMe₃* + NMe₂*", "notation": "A star marks what is bound to the surface. Me is methyl and NMe₂ is dimethylamido.", "surface": "bare Ge(100), with buckled dimers (p(2×2))", "molecules": ["SiMe₃(NMe₂), (dimethylamino)trimethylsilane (DMATMS)"], "series": [{"series": "on several surfaces: SiMe₃(NMe₂) dissociates at its bond to NMe₂", "what_changes": "the surface", "here": "bare Ge(100), with buckled dimers (p(2×2))"}, {"series": "on bare Ge(100), with buckled dimers (p(2×2)): a precursor of Si dissociates at its bond to NMe₂", "what_changes": "the rest of the precursor", "here": "SiMe₃(NMe₂)"}], "method": {"slab": "The slab was cut from the bulk crystal, with 7 atomic layers and an H-capped back. The lowest 2 layers and their H are held. The cell has r²SCAN+rVV10's own lattice constants. The p(2×2) buckling stands in for the real face's closely related c(4×2). For this record DFT relaxed all but the 32 held atoms of the slab's 72 (Ge₅₆H₁₆), in a periodic cell of 11.31 by 11.31 Å at 90° (1.28 nm²) that is 27.5 Å high.", "dft": "Plane-wave PAW DFT in our DFT code, with a cutoff of 510 eV (around which the plane waves fade out), a 2×2 mesh of k-points shifted from Γ by 0.5 and 0.5 of a step, Gaussian smearing of 0.01 eV and a dipole correction. Each gas is one molecule in a box, at the same cutoff. Structures were converged on r²SCAN+rVV10's own forces, to 0.03 eV/Å unless a doubt says otherwise, by our optimiser, in which a learned potential only chooses the next point. Each energy is then a single point with a search for lower electronic states, magnetic ones included. The values in HSE06-D3(BJ), rev-vdW-DF2 and RPBE are such single points on r²SCAN+rVV10's structures, and not those methods' own minima or saddles. RPBE has no dispersion term, so can put a state that dispersion binds, as it does a large adsorbed molecule, far too high.", "search": "Paths were searched with the potential PET-MAD (PET-MAD-S 1.6, learned from r²SCAN without spin), with D3(BJ) added. From 4 choices of reacting atoms it relaxed 224 poses with the bonds half made, tried to climb from 35 of them to saddles, and drove the bonds from 20 other starts, and found 30 paths, repeats included. The choices were of these sorts: with the molecule's Si brought to a Ge atom bonded to three Ge, and its N to a Ge atom bonded to three Ge, across the bond between those; with the molecule's Si brought to a Ge atom bonded to three Ge, and its N to a Ge atom bonded to three Ge. A second learned potential made 169 further searches for saddles and relaxed 200 poses of the adsorbed gas. The path that is given began as the second potential's proposal. 6 of the lowest paths were then tried in DFT. The record gives one that runs downhill from the gas if there is one, and otherwise the lowest, preferring those without side reactions. Each saddle has a negative curvature in DFT, and was followed down on both sides. A lower path, or another reaction altogether, may exist. Any barrier between the gas and the path's start wasn't searched for in DFT.", "zero_point_terms": "They are harmonic, from the vibrations of 13 atoms at and around the reacting bonds, with all the others held. Each is for r²SCAN+rVV10's own states, and needn't suit a method whose value is between others. None is given for a value whose free molecule isn't wholly among those atoms.", "warnings": "The optimiser's points go through the program's interface for dynamics, which can warn of a trajectory's energy whenever the search jumps to an unrelated structure. A real change of electronic state at a given structure shows against its single point, and is then listed as a doubt."}, "known_errors": ["This sort of step missed our check against measurements. Against 2 measured activation energies of water's and methanol's sticking on Si(001), with zero-point terms added, r²SCAN+rVV10 was off by 0.45 eV on average (123% of their mean size), and too low in each. On the same structures the error was 0.27 eV (74%) in HSE06-D3(BJ), 0.33 eV (92%) in rev-vdW-DF2, 0.15 eV (40%) in RPBE. An apparent activation energy of sticking is only a rough measure of the saddle's energy from the gas. No precursor was checked.", "In 97 random steps of this kind, searched with one potential, a second search with twice the tries found a path more than 0.1 eV lower, or one with no barrier, in 16, where barriers averaged 0.9 eV. Three slower ones hadn't ended, and neither search can find a mechanism that wasn't among its routes.", "On our structures, mostly of non-metals, VASP's single points repeated 133 of r²SCAN+rVV10's barriers to 0.008 eV on average (1% of their mean size), and 159 reaction energies to 0.012 eV (1%). A finer k-mesh moved such values by under 0.01 eV on average (under 1%), and by 0.17 eV at most.", "Energies are electronic ones, extrapolated to no smearing, with no zero-point, thermal or entropy terms and no spin–orbit coupling. They hold for this slab and coverage, and the slab's size wasn't varied for this case."], "reacting_bonds": {"site_and_mechanism": "with the molecule's Si brought to a Ge atom bonded to three Ge, and its N to a Ge atom bonded to three Ge, across the bond between those", "bonds_to_form": ["Si73–Ge50", "N87–Ge53"], "bonds_to_break": ["Si73–N87"], "bonds_free_to_break_or_stay": ["Ge50–Ge53"]}, "outcome": "One saddle was found on the path.", "values": [{"quantity": "barrier", "definition": "The energy of the saddle less that of the path's start.", "eV": {"r²SCAN+rVV10": 1.3, "HSE06-D3(BJ)": 1.37, "rev-vdW-DF2": 1.28, "RPBE": 1.12}, "agreement": "The slab's 3 methods with dispersion span 0.09 eV, or 7% of r²SCAN+rVV10's value.", "zero_point_term_to_add_eV": {"r²SCAN+rVV10": -0.02}}, {"quantity": "saddle's energy from the gas", "definition": "The energy of the saddle less that of the reactants apart. It's negative where the saddle lies below the gas's level.", "eV": {"r²SCAN+rVV10": -0.15, "HSE06-D3(BJ)": -0.17, "rev-vdW-DF2": 0.11, "RPBE": 1.26}, "agreement": "The slab's 3 methods with dispersion disagree on the sign, and span 0.28 eV, or 187% of r²SCAN+rVV10's value. RPBE, without dispersion, has the opposite sign to r²SCAN+rVV10."}, {"quantity": "reverse barrier", "definition": "The energy of the saddle less that of the path's end.", "eV": {"r²SCAN+rVV10": 1.3, "HSE06-D3(BJ)": 1.44, "rev-vdW-DF2": 1.19, "RPBE": 1.28}, "agreement": "The slab's 3 methods with dispersion span 0.25 eV, or 19% of r²SCAN+rVV10's value.", "zero_point_term_to_add_eV": {"r²SCAN+rVV10": -0.02}}, {"quantity": "largest rise", "definition": "Each method's own largest rise from one state to a later one, between the reactants and the products, among the states that it calculated. In r²SCAN+rVV10 it's from the path's start to the saddle.", "eV": {"r²SCAN+rVV10": 1.3, "HSE06-D3(BJ)": 1.37, "rev-vdW-DF2": 1.28, "RPBE": 1.26}, "agreement": "The slab's 3 methods with dispersion span 0.09 eV, or 7% of r²SCAN+rVV10's value.", "zero_point_term_to_add_eV": {"r²SCAN+rVV10": -0.02}}, {"quantity": "adsorption energy", "definition": "The energy of the path's start less that of the reactants apart. It's negative where the gas binds, before it reacts. Only places near the reacting sites were searched.", "eV": {"r²SCAN+rVV10": -1.45, "HSE06-D3(BJ)": -1.54, "rev-vdW-DF2": -1.17, "RPBE": 0.14}, "agreement": "The slab's 3 methods with dispersion agree on the sign, and span 0.37 eV, or 26% of r²SCAN+rVV10's value. RPBE, without dispersion, has the opposite sign to r²SCAN+rVV10."}, {"quantity": "reaction energy", "definition": "The energy of the path's end less that of the reactants apart. It's negative where the step releases energy. The product is the minimum in which this path ends, and may not be the lowest.", "eV": {"r²SCAN+rVV10": -1.45, "HSE06-D3(BJ)": -1.62, "rev-vdW-DF2": -1.08, "RPBE": -0.02}, "agreement": "The slab's 3 methods with dispersion agree on the sign, and span 0.54 eV, or 37% of r²SCAN+rVV10's value."}], "notes": ["A separate search over sites and conformers found no product of this equation alone that lies more than 0.05 eV below this path's.", "No rate is given, since the barrier or the vibrations that were calculated don't support one."], "states": {"about": "All of these are r²SCAN+rVV10's, unless a key names another method. An atom's number is its place in the cell, and a bonded neighbour is any atom within about 1.3 times the sum of the covalent radii, which at a saddle can be a mere contact. Energies count from the surface before the step, with any arriving gas far away. An imaginary wavenumber is from DFT's curvature along a direction that the optimiser's model gave, so its size is a lower limit. Bader's charges are left out where their basins were doubtful, and on a slab with covalent bonds between like atoms, where their signs can mislead. Löwdin's are on another scale, and are too positive by the electrons that their orbitals miss, as their mean shows. A slab's gap and edges are those of the whole thin slab at its k-points, surface states and underside included, so they aren't the material's own. Those points omit Γ, so they can overstate even the slab's gap, and serve only to compare states. Where a molecule has no bound empty level, its LUMO is a state of its box. The dipole is the whole cell's, and is positive where its positive end is on top.", "in_order": [{"state": "the surface before the step", "is": "a minimum", "lengths_Å": {"Ge50–Ge53": 2.53}, "bonded_neighbours_Å": {"Ge50": "Ge47 2.53, Ge42 2.53, Ge53 2.53", "Ge53": "Ge46 2.44, Ge45 2.44, Ge50 2.53"}, "loewdin_charges_e": {"Ge50": -0.09, "Ge53": 0.2, "mean of all atoms": 0.03}, "gap_eV": {"r²SCAN+rVV10": 0.42, "HSE06-D3(BJ)": 0.76}, "band_edges_from_the_vacuum_eV": {"r²SCAN+rVV10": {"highest_filled": -5.0, "lowest_empty": -4.58}, "HSE06-D3(BJ)": {"highest_filled": -5.1, "lowest_empty": -4.34}}, "dipole_e_Å": -0.15}, {"state": "the arriving gas", "is": "a molecule of SiC₅H₁₅N", "lengths_Å": {"Si73–N87": 1.73}, "bonded_neighbours_Å": {"Si73": "N87 1.73, C78 1.87, C74 1.87, C82 1.88", "N87": "C88 1.45, C86 1.45, Si73 1.73"}, "loewdin_charges_e": {"Si73": 1.33, "N87": -0.48, "mean of all atoms": 0.03}, "homo_lumo_gap_eV": {"r²SCAN+rVV10": 4.76, "HSE06-D3(BJ)": 5.12}}, {"state": "the path's start", "is": "a minimum", "energy_eV": -1.45, "lengths_Å": {"Si73–Ge50": 3.9, "N87–Ge53": 2.18, "Si73–N87": 1.83, "Ge50–Ge53": 2.63}, "bonded_neighbours_Å": {"Ge50": "Ge47 2.53, Ge42 2.53, Ge53 2.63", "Ge53": "N87 2.18, Ge45 2.49, Ge46 2.49, Ge50 2.63", "Si73": "N87 1.83, C74 1.86, C82 1.86, C78 1.87", "N87": "C88 1.49, C86 1.49, Si73 1.83, Ge53 2.18"}, "loewdin_charges_e": {"Ge50": -0.16, "Ge53": 0.21, "Si73": 1.29, "N87": -0.35, "mean of all atoms": 0.03}, "gap_eV": {"r²SCAN+rVV10": 0.52, "HSE06-D3(BJ)": 0.87}, "dipole_e_Å": 0.63}, {"state": "the saddle", "is": "a saddle", "energy_eV": -0.15, "lengths_Å": {"Si73–Ge50": 2.66, "N87–Ge53": 1.98, "Si73–N87": 2.4, "Ge50–Ge53": 2.45}, "angles_deg": {"N87–Si73–Ge50": 75, "Ge53–Ge50–Si73": 88, "Si73–N87–Ge53": 108, "Ge50–Ge53–N87": 87}, "imaginary_wavenumber_per_cm": 120, "bonded_neighbours_Å": {"Ge50": "Ge53 2.45, Ge42 2.47, Ge47 2.48, Si73 2.66", "Ge53": "N87 1.98, Ge50 2.45, Ge45 2.46, Ge46 2.47", "Si73": "C82 1.88, C78 1.89, C74 1.90, Ge50 2.66", "N87": "C86 1.47, C88 1.47, Ge53 1.98"}, "loewdin_charges_e": {"Ge50": -0.11, "Ge53": 0.28, "Si73": 1.06, "N87": -0.34, "mean of all atoms": 0.03}, "gap_eV": {"r²SCAN+rVV10": 0.54, "HSE06-D3(BJ)": 0.9}, "dipole_e_Å": 0.27}, {"state": "the path's end", "is": "a minimum", "energy_eV": -1.45, "lengths_Å": {"Si73–Ge50": 2.39, "N87–Ge53": 1.87, "Si73–N87": 4.22, "Ge50–Ge53": 2.51}, "bonded_neighbours_Å": {"Ge50": "Si73 2.39, Ge47 2.46, Ge42 2.47, Ge53 2.51", "Ge53": "N87 1.87, Ge45 2.46, Ge46 2.49, Ge50 2.51", "Si73": "C78 1.87, C74 1.87, C82 1.87, Ge50 2.39", "N87": "C86 1.45, C88 1.45, Ge53 1.87"}, "loewdin_charges_e": {"Ge50": -0.06, "Ge53": 0.38, "Si73": 1.0, "N87": -0.39, "mean of all atoms": 0.03}, "gap_eV": {"r²SCAN+rVV10": 0.51, "HSE06-D3(BJ)": 0.88}, "dipole_e_Å": 0.23}]}, "structures": {"about": "Positions in Å of the reacting groups and the atoms that hold them, with the vacuum along +z. The slab is periodic in its plane, so two bonded atoms may be printed a cell apart. The minima and saddles are r²SCAN+rVV10's.", "the path's start": "Ge42 7.26 7.10 14.06; Ge45 9.75 4.26 14.05; Ge46 12.71 7.22 14.06; Ge47 9.88 9.73 14.05; Ge50 8.92 8.07 15.69; Ge53 10.74 6.23 15.20; Si73 10.75 6.13 18.55; C74 8.94 5.74 18.50; H75 8.46 6.21 19.37; H76 8.43 6.12 17.61; H77 8.75 4.66 18.56; C78 11.50 5.31 20.05; H79 11.06 5.77 20.94; H80 12.58 5.43 20.11; H81 11.27 4.24 20.10; C82 11.17 7.94 18.58; H83 10.50 8.45 19.28; H84 11.04 8.43 17.61; H85 12.20 8.11 18.91; C86 13.01 5.67 17.09; N87 11.54 5.41 17.06; C88 11.36 3.94 17.04; H89 13.21 6.74 17.14; H90 13.46 5.27 16.18; H91 13.46 5.16 17.94; H92 10.30 3.68 17.08; H93 11.88 3.48 17.89; H94 11.78 3.53 16.12", "the saddle": "Ge42 7.19 7.04 13.99; Ge45 9.74 4.23 14.06; Ge46 12.75 7.21 14.10; Ge47 9.90 9.77 14.08; Ge50 9.00 7.89 15.43; Ge53 10.75 6.20 15.13; Si73 8.89 7.20 17.99; C74 7.01 7.11 17.84; H75 6.57 7.15 18.84; H76 6.59 7.91 17.23; H77 6.69 6.16 17.40; C78 9.10 6.01 19.45; H79 8.42 6.38 20.23; H80 10.10 5.98 19.88; H81 8.80 4.99 19.22; C82 9.42 8.88 18.64; H83 9.21 8.94 19.71; H84 8.85 9.66 18.13; H85 10.48 9.10 18.50; C86 11.91 6.83 17.65; N87 10.80 6.04 17.11; C88 10.98 4.64 17.53; H89 11.85 7.86 17.29; H90 12.88 6.42 17.35; H91 11.86 6.84 18.74; H92 10.11 4.04 17.25; H93 11.13 4.58 18.61; H94 11.87 4.21 17.04", "the path's end": "Ge42 7.18 7.04 14.00; Ge45 9.74 4.26 14.04; Ge46 12.72 7.20 14.09; Ge47 9.95 9.80 13.99; Ge50 9.05 7.94 15.32; Ge53 10.78 6.13 15.24; Si73 8.25 8.71 17.44; C74 6.62 9.58 17.12; H75 6.21 10.01 18.04; H76 6.78 10.40 16.41; H77 5.87 8.91 16.69; C78 8.01 7.22 18.55; H79 7.64 7.53 19.54; H80 8.93 6.66 18.67; H81 7.27 6.54 18.12; C82 9.45 9.96 18.15; H83 9.10 10.30 19.13; H84 9.51 10.84 17.50; H85 10.46 9.56 18.28; C86 11.67 6.59 17.88; N87 11.06 5.60 17.01; C88 11.71 4.31 17.16; H89 11.20 7.56 17.73; H90 12.75 6.71 17.71; H91 11.53 6.30 18.93; H92 11.22 3.55 16.54; H93 11.63 3.98 18.20; H94 12.78 4.32 16.90"}, "run_times": ["search for the step's paths with the learned potential PET-MAD and D3(BJ) (94 atoms): 2,368 s on 16 vCPUs (Intel Xeon).", "first guesses at the step's saddles with the learned potential PET-MAD and D3(BJ) (94 atoms): 228 s on 16 vCPUs (Intel Xeon).", "searches for saddles and their ends with a learned potential, and not DFT, 3 runs (94 atoms): 6 to 96 s each on one shared H100.", "turning groups about their bonds, with no energies: 3 s on 4 vCPUs (Intel Xeon).", "relaxations with a learned potential, and not DFT, 2 runs (94 atoms): 10 to 57 s each on one shared H100.", "checks of the proposed structures with the learned potential PET-MAD and D3(BJ), 2 runs (94 atoms): 30 to 112 s each on 8 vCPUs (Intel Xeon).", "r²SCAN+rVV10 relaxation in our DFT code, with the learned potential PET-MAD choosing the steps, 9 runs (72 to 94 atoms): 51 to 212 s each on 16 vCPUs (AMD EPYC, Intel Xeon).", "r²SCAN+rVV10 single point in our DFT code, with a search for lower electronic states, 12 runs (72 to 94 atoms): 140 to 296 s each on 16 vCPUs (AMD EPYC, Intel Xeon).", "r²SCAN+rVV10 relaxation of a molecule in our DFT code, with the learned potential PET-MAD choosing the steps (22 atoms): 36 s on 8 vCPUs (AMD EPYC).", "r²SCAN+rVV10 single point of a molecule in our DFT code, with a search for lower electronic states (22 atoms): 35 s on 8 vCPUs (AMD EPYC).", "r²SCAN+rVV10 search for saddles and their ends in our DFT code, with the learned potential PET-MAD choosing the steps (94 atoms): 2,471 s on 16 vCPUs (Intel Xeon).", "search for the lowest product with the learned potential PET-MAD and D3(BJ) (94 atoms): 504 s on 16 vCPUs (AMD EPYC).", "rev-vdW-DF2 single point of a molecule in our DFT code, with a search for lower electronic states (22 atoms): 20 s on 8 vCPUs (AMD EPYC).", "RPBE single point of a molecule in our DFT code, with a search for lower electronic states (22 atoms): 12 s on 8 vCPUs (AMD EPYC).", "HSE06-D3(BJ) single point of a molecule in our DFT code, with a search for lower electronic states (22 atoms): 12 s on one H200.", "rev-vdW-DF2 single point in our DFT code, with a search for lower electronic states (72 atoms): 82 s on 16 vCPUs (AMD EPYC).", "RPBE single point in our DFT code, with a search for lower electronic states (72 atoms): 85 s on 16 vCPUs (AMD EPYC).", "HSE06-D3(BJ) single point in our DFT code, with a search for lower electronic states (72 atoms): 24 s on one H200.", "rev-vdW-DF2 single points on 3 structures in our DFT code, with a search for lower electronic states (94 atoms): 573 s on 16 vCPUs (AMD EPYC).", "RPBE single points on 3 structures in our DFT code, with a search for lower electronic states (94 atoms): 475 s on 16 vCPUs (AMD EPYC).", "HSE06-D3(BJ) single points on 3 structures in our DFT code, with a search for lower electronic states (94 atoms): 66 s on one H200.", "r²SCAN+rVV10 force constants by finite differences in our DFT code, 4 runs (72 to 94 atoms): 338 to 1,778 s each on 16 vCPUs (AMD EPYC).", "r²SCAN+rVV10 force constants by finite differences in our DFT code (22 atoms): 260 s on 8 vCPUs (AMD EPYC)."]}